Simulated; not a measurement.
{"formula": "Pd3In2Sb2", "space_group": "P2_1/c", "property": "plasma frequency and Fermi velocity", "method": {"name": "r²SCAN", "program": "The DFT code and BoltzTraP2 26.3.1", "known_error": "In our tests on 28 metals, its plasma frequencies missed the measured ones by 13% in the median and were mostly too high, most of all in the magnets Fe and FeSn, at 1.7 and 2.6 times the measured."}, "notes": ["BoltzTraP2 interpolated the bands from 10396 irreducible k-points. The sums over the Fermi surface are at 300 K, without spin–orbit coupling. The plasma frequency is Drude's, unscreened. All electrons are taken to have one mean free path λ, which isn't calculated. Correlations that make electrons heavier are left out."], "caution": "The crystal's structure or ground state is in some doubt; see the notes after the results.", "structure": {"cell": {"a": 6.852, "b": 7.146, "c": 6.83, "beta": 113.23}, "sites": [["Pd", "2a", 0, 0, 0], ["Pd", "4e", 0.2729, 0.0003, 0.7759], ["In", "4e", 0.1385, 0.6647, 0.8874], ["Sb", "4e", 0.3704, 0.169, 0.1628]], "relaxed_in": "r²SCAN", "starting_structure": "a calculated one from the Alexandria database"}, "values": {"plasma_frequency_eV": 2.8, "rms_fermi_velocity_1e5_m_per_s": 4.6, "resistivity_times_mean_free_path_1e-16_ohm_m2": 31.1, "lowest_plasma_frequency_eV": 2.46, "highest_plasma_frequency_eV": 3.01, "resistivity_times_mean_free_path_along_best_axis_1e-16_ohm_m2": 28.1, "resistivity_times_mean_free_path_along_worst_axis_1e-16_ohm_m2": 37.6}, "ground_state": {"method": "r²SCAN", "program": "dft", "energy_above_hull_meV_per_atom": 78, "magnetic_order": "none"}, "notes_on_the_results": {"notes": ["The plasma frequency is 3.01 eV at 9° from [101], 2.91 along b and 2.46 at 9° from [10−1], with a root mean square of 2.80. On their own k-mesh, these sums have 0.31 states per eV and atom at the Fermi level.", "The resistivity times λ is 28.1 × 10⁻¹⁶ Ω m² at 9° from [101], 29.1 along b and 37.6 at 9° from [10−1], with a harmonic mean of 31.1.", "The remaining notes are on the crystal's structure and ground state.", "The crystal's relaxation moved far from the starting structure."]}, "run_times": {"this_property": ["r²SCAN single point with band energies, 25 runs (14 atoms, 144 k-points): from 15 s (bands at 200 k-points) to 99 s (bands at 964 k-points) on 16 vCPUs, summing to 21 min.", "BoltzTraP2, band interpolation and Boltzmann transport, 4 runs (14 atoms): from 3 s (6 bands, 75 irreducible k-points) to 10 s (7 bands, 1,358 irreducible k-points) on 4 vCPUs (Intel Xeon), summing to 22 s.", "BoltzTraP2, band interpolation and Boltzmann transport, 2 runs (14 atoms, 7 bands): 35 s (3,856 irreducible k-points) and 5.4 min (10,396 irreducible k-points) on 32 vCPUs (Intel Xeon).", "Together these used 8.8 vCPU-hours."]}}